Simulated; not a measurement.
{"formula": "SmMn4Co8", "space_group": "I4/mmm", "property": "magnetic ground state among collinear orders", "method": {"name": "r²SCAN", "program": "our DFT code", "known_error": "On metals of V to Ni other than oxides and halides in our tests, it told rightly whether a magnet has a net moment or is an antiferromagnet in 82 of 96, made strong magnets' net moments 14% too large on average, and gave moments to 13 of 22 that have no magnetic order. Its competing phases and elements may have used any of our builds. Put on one zero, their energies agreed within 0.13 meV per atom in nine of ten, but about one magnetic run in fifty ended in another state."}, "notes": ["The moments are spins alone, and a site's is that within a sphere whose radius is about 0.4 of its atom's shortest bond.", "A label such as Co1 counts that element's sites, in the structure's order.", "Moments that are too large can reverse the polarisation's sign, as they do in iron.", "Sm is calculated as trivalent, with its 4f electrons held in the core, so their moment and levels are left out. Its PAW file is pslibrary's, regenerated with an added f projector that was set by agreement with VASP.", "r²SCAN puts the magnetic metals Cr, Fe and Co too low in energy beside many of their compounds, so one that has been made can seem unstable, most of all where that element is among its competing phases.", "In our tests r²SCAN made most magnetic metals' net moments too large, a few by over half. A weak moment can be several times too large, and even a large one may not be real."], "caution": "Some of these results are doubtful; see the notes after them.", "structure": {"cell": {"a": 8.273, "c": 5.032}, "sites": [["Sm", "2a", 0, 0, 0], ["Mn", "8f", 0.25, 0.25, 0.25], ["Co", "8i", 0.3628, 0, 0], ["Co", "8j", 0.2742, 0.5, 0]], "relaxed_in": "r²SCAN", "starting_structure": "a calculated one from the Materials Project"}, "values": {"magnetic_order_without_4f_moments": "ferromagnetic", "kind_of_order_is_decided_in_this_method": true, "net_moment_without_4f_moments_μB_per_formula_unit": 26.28, "magnetisation_without_4f_moments_T": 1.78, "site_moments_without_4f_moments_μB": {"Sm": -0.3, "Mn": 3.14, "Co1": 1.98, "Co2": 1.89}, "spin_polarisation_at_fermi_level_percent_without_4f_moments": -26, "list_of_orders": [{"order": "parallel spins", "energy_meV_per_magnetic_atom": 0}, {"order": "spins opposed in none of the Co1–Co1 pairs at 2.27 Å, half of the Co2–Mn pairs at 2.43 Å and all of the Mn–Mn pairs at 4.14 Å", "energy_meV_per_magnetic_atom": 89}, {"order": "spins opposed in none of the Co1–Co1 pairs at 2.27 Å, half of the Co2–Mn pairs at 2.43 Å and none of the Mn–Mn pairs at 4.14 Å", "energy_meV_per_magnetic_atom": 90}, {"order": "spins opposed in all of the Co1–Co1 pairs at 2.27 Å, half of the Co2–Mn pairs at 2.43 Å and half of the Mn–Mn pairs at 4.14 Å (1.5 μB on Co)", "energy_meV_per_magnetic_atom": 126}]}, "ground_state": {"method": "r²SCAN", "program": "our DFT code", "energy_above_hull_meV_per_atom": 209}, "notes_on_the_results": {"notes": ["By their coarse meshes of k-points, the list's energies can be several meV off.", "The polarisation is averaged over about 0.1 eV, and is negative since it favours the minority spin.", "The opposed moments on Sm are too small to count in the order's name, and over 0.5 μB they would make it ferrimagnetic.", "This is the lowest state found from 25 collinear starts. The list's distances and energies, per Mn or Co atom, are from rougher runs with fewer k-points, on the structure relaxed from parallel spins. With the two compared states relaxed and with the full k-points, the best other state lies 38 meV per Mn or Co atom higher. The list leaves out further states, from +103 up.", "The best other state, which lay at +89 meV per Mn or Co atom in the rougher runs, has relaxed into a structure that differs from the ground state's by a strain of up to 7.8% and shifts of up to 0.07 Å. A start with parallel spins that is relaxed from there reaches no clearly lower form."]}}